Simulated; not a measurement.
{"formula": "KCr(CO3)(PO4)", "space_group": "P2_1", "property": "effective masses", "method": {"name": "r²SCAN+U without spin–orbit coupling or phonons, as the bare bands' conductivity masses, averaged over each edge's carriers at 300 K", "program": "The DFT code and BoltzTraP2 26.3.1"}, "notes": ["A carrier's mass is the harmonic mean over directions.", "The distance to the next band is the least at one k-point, among the states within 0.1 eV of the edge.", "A density-of-states mass is that of one band with both spins which would hold as many carriers.", "The moments are held in their order, which a real crystal may have lost at 300 K. Another order, even of nearly the same energy, can halve or double a heavy mass.", "Values are capped at 50 mₑ. A heavier mass is only rough, and the interpolation's noise can make it far too light.", "These masses can depend strongly on the U, and with the same U two codes differed by a quarter in one of our tests. Real carriers in such a crystal may hop as small polarons, which are left out.", "Coordinates of k are in the reciprocal axes of the conventional cell.", "The remaining notes are on the crystal's structure and ground state.", "r²SCAN+U can choose the wrong magnetic order, or give one to a crystal that really has none."], "caution": "Some of these results are doubtful; see the notes after them.", "values": {"electron_mass_mₑ": 7.7, "electron_masses_by_direction_mₑ": {"along b": 2.9, "at 2° from the normal to the bc plane": 37, "at 2° from c": "over 50"}, "electron_density_of_states_mass_mₑ": 12, "effective_density_of_conduction_states_at_300_K_per_cm3": 1e+21, "conduction_bottom_at": "near k = (0.03, 0.31, 0.37)", "distance_to_the_next_conduction_band_of_its_spin_eV": 0.0, "distance_to_the_conduction_bottom_of_the_other_spin_eV": 1.74, "hole_mass_mₑ": 2.8, "hole_masses_by_direction_mₑ": {"along b": 1.4, "at 2° from c": 3.2, "at 2° from the normal to the bc plane": 19}, "hole_density_of_states_mass_mₑ": 2.3, "effective_density_of_valence_states_at_300_K_per_cm3": 9e+19, "valence_top_at": "zone-boundary point k = (0, 0, 0.5)", "distance_to_the_next_valence_band_of_its_spin_eV": 0.14, "distance_to_the_valence_top_of_the_other_spin_eV": 0.47}, "structure": {"cell": {"a": 5.014, "b": 6.15, "c": 9.405, "beta": 81.18}, "sites": [["K", "2a", 0.0958, 0, 0.3419], ["Cr", "2a", 0.2681, 0.9292, 0.842], ["C", "2a", 0.4573, 0.9257, 0.5962], ["P", "2a", 0.3061, 0.4267, 0.9352], ["O", "2a", 0.1966, 0.9258, 0.6415], ["O", "2a", 0.0955, 0.4238, 0.0704], ["O", "2a", 0.2667, 0.622, 0.8384], ["O", "2a", 0.2682, 0.2314, 0.837], ["O", "2a", 0.5665, 0.9298, 0.4706], ["O", "2a", 0.4093, 0.9282, 0.0257], ["O", "2a", 0.5906, 0.9208, 0.7085]], "relaxed_in": "r²SCAN+U (U = 1 eV on Cr)", "starting_structure": "a calculated one from the Materials Project"}, "ground_state": {"method": "r²SCAN+U", "program": "dft", "energy_above_hull_meV_per_atom": 51, "magnetic_order": "ferromagnetic", "kind_of_order_is_decided_in_this_method": false}, "notes_on_the_results": {"notes": ["Electrons, whose edge lies at a point near k = (0.03, 0.31, 0.37): 2.88 mₑ along b, 37.3 at 2° from the normal to the bc plane and 73 at 2° from c, with a harmonic mean of 7.73. Their density-of-states mass, that of one band with both spins which would hold as many carriers as all their valleys do, is 11.8 mₑ. At the edge's own wavevector, the next band of its spin lies 0.20 eV higher. Among the states within 0.1 eV of the edge, that vertical distance falls to zero. The other spin's edge lies about 1.74 eV higher.", "The gap of these bands, 0.67 eV, is well under HSE06's, 2.28, but HSE06 can overstate the gaps of such compounds, so either may be the nearer.", "A check of the slopes at some points suggests that the interpolation makes the electrons about 7% too light.", "The remaining notes are on the crystal's structure and ground state.", "The crystal's relaxation moved far from the starting structure.", "The magnetic order is undecided, since the lowest states are too close to rank with confidence.", "In our tests on oxides of tetravalent or pentavalent Cr, so narrow a gap in r²SCAN with a U was typically a quarter of HSE06's. So it may be several times too narrow, though the only one that we could set against measurement was too wide."], "on_the_method": {"known_error": "We have no test on magnets or on bands as narrow as its electrons', whose masses depend strongly on the functional and the U, and whose real carriers often hop as small polarons."}}, "run_times": {"this_property": ["r²SCAN+U single point with band energies, 6 runs (22 atoms, 192 k-points, spin-polarised): from 20 s (bands at 1 k-point) to 6.0 min (bands at 287 k-points) on 16 vCPUs, summing to 11 min.", "BoltzTraP2, band interpolation and Boltzmann transport (22 atoms, 8 bands, 563 irreducible k-points): 6 s on 4 vCPUs (AMD EPYC).", "Together these used 2.8 vCPU-hours."]}}